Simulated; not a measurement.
{"formula": "CaNi(CO3)2", "space_group": "R-3", "property": "phonon spectrum", "method": {"name": "harmonic phonons by finite displacements in r²SCAN+U", "program": "The DFT code for the forces and phonopy 4.13 for the interpolation, with our own scripts for the force constants and sums", "known_error": "In our tests of r²SCAN on magnetic insulators, mostly with a U, the highest optical frequency at Γ, without any longitudinal shift, was typically 1% from the measured one and at worst 35% (17 crystals), and the entropy, which lacks the spins' part, up to 22% too low (4)."}, "notes": ["The force constants are from frozen waves at 4 distinct wavevectors, on a superlattice that is at least 9 Å across.", "The LO–TO splitting is from Born charges and ε∞ found by perturbation theory with PBEsol+U, on the crystal as relaxed in PBEsol+U, with a U of 6.2 eV on Ni, so the longitudinal modes and the highest frequency are less sure than the rest.", "The optical frequencies at Γ are without the shift of the longitudinal modes.", "On a superlattice under 10 Å across the displacements may be off by 5% or more, since it has few of the long waves on which they rest.", "The sums over the modes are given whether or not the crystal survives to each temperature, and leave out anharmonicity, thermal expansion and the spins' part.", "An instability between the calculated wavevectors could be missed, as could a weak one to a uniform strain.", "The Debye temperature is that of a Debye spectrum with the same mean frequency, and can lie far from the usual one, which rests on the sound waves.", "The dispersion's lines are in the reciprocal axes of the conventional cell, and run from Γ up to the wave that doubles the primitive cell. A point with * is interpolated, which is least sure for the lowest branches, and can make a real mode imaginary. At ζ = 0 the longitudinal modes have their shift for that direction. On a superlattice under 10 Å across, a low mode with * can be off by half or more, as one was in our test of HfVGe.", "Wavevectors q are in the reciprocal axes of the conventional cell.", "The remaining notes are on the crystal's structure and ground state.", "In our tests on oxides of divalent Mn or Ni, the gap in r²SCAN with a U was mostly too narrow, by up to 1.8 eV.", "r²SCAN+U can choose the wrong magnetic order, or give one to a crystal that really has none."], "caution": "The crystal's structure or ground state is in some doubt; see the notes after the results.", "values": {"has_imaginary_modes": false, "highest_frequency_cm-1": 1559, "optical_frequencies_at_gamma_cm-1": [152, 152, 161, 185, 185, 230, 230, 236, 270, 314, 314, 328, 328, 348, 374, 723, 723, 728, 728, 856, 862, 1099, 1099, 1411, 1411, 1437, 1437], "highest_longitudinal_frequency_at_gamma_cm-1": 1559, "frequencies_at_zone_boundary_cm-1": {"q = (0, 1/2, 1)": [83, 127, 144, 145, 167, 184, 200, 203, 212, 235, 261, 288, 298, 322, 340, 347, 348, 357, 711, 716, 725, 728, 859, 861, 1096, 1098, 1424, 1442, 1465, 1541], "q = (0, 0, 3/2)": [94, 94, 124, 124, 149, 180, 180, 204, 224, 232, 232, 232, 313, 313, 330, 330, 379, 417, 723, 723, 728, 728, 868, 869, 1099, 1099, 1417, 1417, 1430, 1430], "q = (1/2, 0, 1/2)": [97, 120, 144, 157, 175, 178, 204, 216, 216, 229, 240, 251, 321, 328, 330, 332, 355, 359, 711, 717, 724, 729, 859, 861, 1096, 1098, 1434, 1446, 1485, 1531]}, "dispersion_cm-1": {"(ζ, 0, 0)": {"ζ = 0": [0, 0, 0, 152, 161, 172, 185, 185, 230, 236, 237, 270, 314, 314, 328, 348, 374, 397, 723, 723, 728, 730, 856, 862, 1099, 1099, 1411, 1437, 1437, 1559], "ζ = 3/4*": [77, 95, 128, 150, 163, 184, 201, 205, 216, 218, 247, 267, 310, 324, 338, 348, 350, 375, 718, 721, 725, 727, 862, 863, 1096, 1097, 1424, 1441, 1461, 1494], "ζ = 3/2": [83, 127, 144, 145, 167, 184, 200, 203, 212, 235, 261, 288, 298, 322, 340, 347, 348, 357, 711, 716, 725, 728, 859, 861, 1096, 1098, 1424, 1442, 1465, 1541]}, "(ζ, ζ, 0)": {"ζ = 0": [0, 0, 0, 152, 161, 172, 185, 185, 230, 236, 237, 270, 314, 314, 328, 348, 374, 397, 723, 723, 728, 730, 856, 862, 1099, 1099, 1411, 1437, 1437, 1559], "ζ = 1/3*": [113, 138, 144, 150, 164, 176, 207, 214, 223, 236, 251, 256, 307, 318, 331, 343, 352, 357, 715, 716, 722, 724, 860, 860, 1098, 1098, 1438, 1447, 1486, 1523], "ζ = 1/2": [83, 127, 144, 145, 167, 184, 200, 203, 212, 235, 261, 288, 298, 322, 340, 347, 348, 357, 711, 716, 725, 728, 859, 861, 1096, 1098, 1424, 1442, 1465, 1541]}, "(0, 0, ζ)": {"ζ = 0": [0, 0, 0, 152, 152, 185, 185, 205, 230, 230, 236, 271, 314, 314, 328, 328, 374, 419, 723, 723, 728, 728, 862, 872, 1099, 1099, 1411, 1411, 1437, 1437], "ζ = 3/4*": [55, 55, 91, 147, 147, 179, 179, 211, 229, 232, 232, 253, 313, 313, 329, 329, 377, 418, 723, 723, 728, 728, 864, 871, 1099, 1099, 1413, 1413, 1434, 1434], "ζ = 3/2": [94, 94, 124, 124, 149, 180, 180, 204, 224, 232, 232, 232, 313, 313, 330, 330, 379, 417, 723, 723, 728, 728, 868, 869, 1099, 1099, 1417, 1417, 1430, 1430]}}, "density_of_states": {"bin_width_cm-1": 100, "percent_of_modes": [3, 20, 17, 20, 0, 0, 0, 13, 7, 0, 6, 0, 0, 0, 10, 3]}, "mean_frequency_cm-1": 563, "mean_frequency_by_element_cm-1": {"Ca": 212, "Ni": 215, "C": 1016, "O": 528}, "debye_temperature_of_the_mean_frequency_K": 1079, "widest_gap_cm-1": 310, "branch_groups": [{"branches": 12, "range_cm-1": [0, 288], "kinetic_energy_percent": {"O": 53, "Ni": 21, "Ca": 20}}, {"branches": 6, "range_cm-1": [298, 419], "kinetic_energy_percent": {"O": 73}}, {"branches": 4, "range_cm-1": [710, 730], "kinetic_energy_percent": {"O": 93}}, {"branches": 2, "range_cm-1": [856, 872], "kinetic_energy_percent": {"C": 76, "O": 24}}, {"branches": 2, "range_cm-1": [1095, 1101], "kinetic_energy_percent": {"O": 100}}, {"branches": 4, "range_cm-1": [1411, 1559], "kinetic_energy_percent": {"C": 73, "O": 27}}], "zero_point_energy_meV_per_atom": 104.6, "vibrational_free_energy_meV_per_atom": {"50 K": 105, "100 K": 103, "200 K": 96, "298 K": 83, "600 K": 12, "1000 K": -131}, "vibrational_entropy_J_per_K_mol_atoms": {"50 K": 0.8, "100 K": 3.7, "200 K": 10.3, "298 K": 15.9, "600 K": 28.6, "1000 K": 39.7}, "isochoric_heat_capacity_J_per_K_mol_atoms": {"50 K": 2.0, "100 K": 6.8, "200 K": 12.4, "298 K": 15.5, "600 K": 20.6, "1000 K": 23.0}, "isochoric_specific_heat_at_298_K_J_per_g_K": 0.708, "mean_on_site_force_constant_N_per_m": {"Ca": 127, "Ni": 191, "C": 899, "O": 405}, "rms_displacement_along_one_axis_at_298_K_Å": {"Ca": 0.087, "Ni": 0.076, "C": 0.079, "O": 0.096}, "rms_displacement_along_one_axis_at_0_K_Å": {"Ca": 0.049, "Ni": 0.041, "C": 0.05, "O": 0.059}, "rms_displacement_by_axis_at_298_K_Å": {"Ca": {"c": 0.084, "perpendicular to c": 0.089}, "Ni": {"c": 0.083, "perpendicular to c": 0.072}, "C": {"c": 0.085, "perpendicular to c": 0.076}, "O": {"c": 0.111, "perpendicular to c": 0.087}}}, "structure": {"cell": {"a": 4.787, "c": 15.904}, "sites": [["Ca", "3a", 0, 0, 0], ["Ni", "3b", 0, 0, 0.5], ["C", "6c", 0, 0, 0.2412], ["O", "18f", 0.0294, 0.282, 0.2428]], "relaxed_in": "r²SCAN+U (U = 2.4 eV on Ni)", "starting_structure": "a calculated one from the Alexandria database"}, "ground_state": {"method": "r²SCAN+U", "program": "dft", "energy_above_hull_meV_per_atom": 3, "magnetic_order": "ferromagnetic", "kind_of_order_is_decided_in_this_method": false}, "notes_on_the_results": {"notes": ["The zone's boundary is listed only where a wave doubles the cell. The softest mode there has 35% of its kinetic energy on O, 31% on Ni and 29% on Ca, and moves the atoms mostly perpendicular to c.", "The forces are those of its calculated ferromagnetic order at 0 K.", "The remaining notes are on the crystal's structure and ground state.", "The magnetic order is undecided, since the lowest states are too close to rank with confidence.", "The gap depends on the order: in r²SCAN+U and on the same k-points, another state, with opposed spins and no net moment, has a gap that is 0.10 eV wider."]}, "run_times": {"this_property": ["r²SCAN+U single point, 13 runs (10 atoms, 128 k-points, spin-polarised): 13 to 29 s each on 4 vCPUs (AMD EPYC), summing to 5.1 min.", "r²SCAN+U single point, 38 runs (20 atoms, 64 k-points, spin-polarised): 9 to 20 s each on 16 vCPUs (AMD EPYC), summing to 11 min.", "PBEsol+U single point, 2 runs (10 atoms, spin-polarised): 8 s (98 k-points) and 17 s (432 k-points) on 4 vCPUs.", "PBEsol+U relaxation (10 atoms, 98 k-points, spin-polarised, 6 steps): 5 s on 16 vCPUs (AMD EPYC).", "PBEsol+U single point with band energies, 3 runs (10 atoms, 432 k-points, spin-polarised): from 11 s (bands at 75 k-points) to 34 s (bands at 141 k-points) on 4 vCPUs (Intel Xeon), summing to 59 s.", "PBEsol+U DFPT permittivity and Born charges with their ground state (10 atoms, 98 k-points, spin-polarised): 2.9 min on 4 vCPUs (Intel Xeon Platinum 8259CL).", "phonopy, phonon spectrum and thermal properties from given force constants (10 atoms): 5 s on 4 vCPUs (AMD EPYC).", "phonopy, phonon density of states from given force constants (10 atoms): 3 s on 4 vCPUs (AMD EPYC).", "phonopy, phonon dispersion from given force constants (10 atoms): 2 s on 4 vCPUs (AMD EPYC).", "Together these used 3.5 vCPU-hours."]}}